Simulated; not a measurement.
{"formula": "Au3SiBi", "space_group": "Pmn2_1", "property": "optical response and colour of a metal", "method": {"name": "r²SCAN", "program": "dft", "known_error": "In our tests on 21 metals, its reflectance near 633 nm missed the measured one by 4 percentage points in the median, but by 19 to 28 in copper, TiN and AuAl₂, and in an earlier test by 38 in VN."}, "notes": ["The spectrum is that of independent particles, without local fields or spin–orbit coupling. The free electrons' damping isn't calculated, but taken as 0.1 eV. The transitions between bands are smeared by 0.1 eV, and their lifetimes, which would smooth peaks and dips, are left out.", "A reflectance is a flat surface's at normal incidence, and the colour is that of its mirror reflection in daylight. They and ε are means over polarisations. The film is free-standing and has that mean ε, and the sunlight is AM1.5G. The sphere is far smaller than the wavelength, and a value for a range is a mean over photon energy.", "r²SCAN puts the filled d bands of Au too high, so any transitions from them begin too low, in a true metal by some tenths of an eV.", "The lowest plasmon is taken as the first energy at which ε₁ rises through zero with an ε₂ under 2, or under 5 if that zero is sharp. The strongest peak of energy loss can lie far higher. Over 8 eV ε₁ often grazes zero, so the plasmon can be many eV wide, and another zero could have counted. Its energy hasn't been tested against measurement."], "values": {"unscreened_plasma_energy_of_free_electrons_eV": 3.97, "least_unscreened_plasma_energy_over_polarisations_eV": 3.52, "polarisation_of_plasmon_and_onset": "along c", "lowest_plasmon_eV": 9.97, "interband_onset_eV": null, "reflectance_percent": {"450 nm": 63, "550 nm": 62, "633 nm": 61, "650 nm": 61}, "permittivity_at_633_nm": {"ε1": -3.6, "ε2": 27}, "interband_ε2": {"0.5 eV": 50, "0.75 eV": 50, "1 eV": 46, "1.25 eV": 45, "1.5 eV": 35, "2 eV": 27, "3 eV": 14, "5 eV": 5.7}, "plasmonic_quality_−ε1/ε2_at_633_nm": 0.13, "colour_CIELAB": {"L*": 83, "a*": 0, "b*": -1, "C*": 1}, "sunlight_absorbed_by_an_opaque_piece_percent": 36, "daylight_through_a_10_nm_film_percent": 16, "width_of_hyperbolic_range_eV": 0.0, "absorption_of_a_small_sphere_in_water_um2_per_um3": {"400 to 700 nm": 12, "700 to 1350 nm": 3.7}, "mean_interband_ε2_from_800_to_2500_nm": 45}, "structure": {"cell": {"a": 5.771, "b": 6.083, "c": 6.193}, "sites": [["Au", "2a", 0, 0.0821, 0], ["Au", "4b", 0.245, 0.5378, 0.4032], ["Si", "2a", 0, 0.7097, 0.1162], ["Bi", "2a", 0, 0.118, 0.5081]], "relaxed_in": "r²SCAN", "starting_structure": "a calculated one from the Alexandria database"}, "ground_state": {"method": "r²SCAN", "program": "dft", "energy_above_hull_meV_per_atom": 55, "magnetic_order": "none"}, "notes_on_the_results": {"notes": ["The free electrons' plasma energy is 3.97 eV (3.6 along a, 3.5 along b and 4.7 along c). The plasmon is given for light polarised along c, where the crystal conducts best. That polarisation's ε₁ first rises through zero at 0.93 eV, but with an ε₂ of 37 that is too damped to count as a plasmon. The lowest zero that is sharp, or has little loss, is the plasmon at 9.97 eV.", "For light polarised along c, the ε₂ of the transitions between bands is already over 1 at 0.3 eV, the lowest energy that is looked at, so no onset is given. A clear window, in which it stays under 1 just above the plasmon, is looked for only where the plasmon lies under 5 eV.", "At 633 nm, depending on the polarisation, it reflects 63% along a, 59% along b and 62% along c, a contrast of 4 points.", "The absorption of a small sphere of it in water has no strong, clear peak between 0.5 and 5 eV, but rises to 92 μm² per μm³ by 5 eV. The sphere's plasmon needs ε₁ near −3.5 and a small ε₂.", "From 0.42 eV to 0.92 eV, ε₁ is negative for one polarisation and positive for another, and that is the widest of several such stretches. But to count as hyperbolic it has to be larger in size than ε₂ in both, and no such range is 0.05 eV wide. Within that stretch it comes nearest at 0.56 eV, where ε is 12 + 71i along a, 19 + 60i along b and −36 + 50i along c."]}, "run_times": {"this_property": ["r²SCAN single point with independent-particle optics (10 atoms, 300 k-points, 150-point k-mesh for the optics, 139 bands, k·p interpolation between the k-points): 69 s on 4 vCPUs (AMD EPYC)."]}}